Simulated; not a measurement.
{"formula": "Pb2MnSnBr8", "space_group": "P2/m", "property": "band gap", "method": {"name": "HSE06, without phonons or spin–orbit coupling, but for the values that name the coupling", "program": "dft", "known_error": "In our tests on 44 magnetic insulators of 3d metals, HSE06 missed the measured gap, mostly an edge of absorption, by 0.7 eV on average, and was usually too wide."}, "notes": ["Whether the gap is direct is judged in the zone of the magnetic cell, which is twice as large as the crystal's primitive cell and folds its bands.", "Excitations within a partly filled d shell can absorb light far below this gap.", "That is with the moments along c, and is only an estimate, since a magnet's band edges may be other states in the two methods.", "The remaining notes are on the crystal's structure and ground state.", "r²SCAN+U+rVV10 can choose the wrong magnetic order, or give one to a crystal that really has none."], "values": {"band_gap_eV": 3.04, "gap_type": "indirect", "least_direct_gap_eV": 3.14, "band_gap_with_spin_orbit_eV": 2.63, "sizes_of_the_largest_moments_within_atomic_spheres_μB": {"Mn": 4.57}}, "structure": {"cell": {"a": 6.593, "b": 8.618, "c": 6.978, "beta": 90.33}, "sites": [["Pb", "2i", 0, 0.2392, 0], ["Mn", "1g", 0.5, 0, 0.5], ["Sn", "1h", 0.5, 0.5, 0.5], ["Br", "2m", 0.2775, 0, 0.8265], ["Br", "2n", 0.2549, 0.5, 0.8504], ["Br", "4o", 0.2614, 0.2284, 0.3592]], "relaxed_in": "r²SCAN+U+rVV10 (U = 1.7 eV on Mn)", "starting_structure": "a calculated one from the Alexandria database"}, "ground_state": {"method": "r²SCAN+U+rVV10", "program": "dft", "energy_above_hull_meV_per_atom": 56, "band_gap_eV": 2.64, "band_gap_with_spin_orbit_eV": 2.23, "magnetic_order": "antiferromagnetic"}, "notes_on_the_results": {"notes": ["The gap with spin–orbit coupling is HSE06's, less the 0.41 eV that the coupling takes from the gap in r²SCAN+U+rVV10 on this structure."]}, "run_times": {"this_property": ["HSE06 single point with band energies (24 atoms, 12 k-points, bands at 5 k-points, spin-polarised): 93 s on 32 vCPUs (Intel Xeon).", "PBEsol+U single point (24 atoms, 5 k-points, spin-polarised): 16 s on 4 vCPUs (Intel Xeon).", "HSE06 single point (24 atoms, 12 k-points, spin-polarised): 47 s on 32 vCPUs (Intel Xeon).", "Together these used 76 vCPU-minutes."]}}